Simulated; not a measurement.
{"formula": "Ca2MnF6", "space_group": "P4_2/mnm", "property": "orbital make-up of the electronic states", "method": {"name": "r²SCAN+U (U = 1.7 eV on Mn), with Löwdin's projections of the states", "program": "our DFT code", "known_error": "In our tests on eleven compounds of Cr to Ni, VASP's U, which acts on other orbitals than our DFT code's, gave the d states 1 to 9 points more of the valence edge, in one made the lowest empty state another band's, and moved the d states' centre up by up to 0.4 eV and the anion's p down by up to 0.6 in the five where those were compared, while another choice of orbitals often changes a share by 10 to 60% of itself."}, "notes": ["Our DFT code projects the states on free atoms' orbitals, made orthogonal by Löwdin's method, and our own script averages over energy, so counts and shares are approximate.", "A shell's centre is the mean energy of the middle 80% of its filled states, over all its element's atoms, and its marks are the means around their 10% and 90% points. Its count includes its share of the bonds, so a formally empty shell has one too.", "What a shell has below the lowest energy that is counted, as in the 2s bands of N, O and F, is left out, so its count can be short.", "Energies are from the valence-band top, and states are counted down to −12 eV. A shell may have gaps between its marks, so its centre is a mean and needn't be a level. Weight in a distant band can pull a mark far out, and the centre too.", "The U lowers the filled states of the shell that it acts on and raises the empty ones, so these figures depend on its size.", "The shares of the highest filled and the lowest empty state are means over any states that are degenerate with them. Those within 0.3 eV can differ, since a flatter band nearby can outweigh that state.", "The empty d shell of Ca is projected on for the shares, and not for the counts.", "The d shell of Ca is wide enough to take in part of the neighbours' states, so its weight in the filled states can be too high.", "The remaining notes are on the crystal's structure and ground state.", "In our tests on five chlorides and bromides, the gap in r²SCAN with a U was up to 1.5 eV too narrow. We have tested no fluoride, whose gap may be several eV too narrow.", "r²SCAN+U can choose the wrong magnetic order, or give one to a crystal that really has none."], "caution": "Some of these results are doubtful; see the notes after them.", "values": {"filled_shells": {"Mn 3d": {"electrons_per_atom": 5.1, "centre_eV": -1.62, "lower_mark_eV": -4.8, "upper_mark_eV": -0.1}, "F 2p": {"electrons_per_atom": 5.8, "centre_eV": -3.96, "lower_mark_eV": -4.9, "upper_mark_eV": -3.1}}, "shares_within_0.3_eV_of_the_valence_band_top_percent": {"Mn 3d": 71, "F 2p": 26, "Ca 3d": 1, "the rest": 2}, "shares_within_0.3_eV_of_the_conduction_band_bottom_percent": {"F 2p": 2, "Ca 3d": 2, "the rest": 96}, "shares_of_the_highest_filled_state_percent": {"Mn 3d": 69, "F 2p": 28, "Ca 3d": 1, "the rest": 2}, "shares_of_the_lowest_empty_state_percent": {"Ca 3d": 2, "F 2p": 1, "the rest": 97}, "other_spins_edge_below_the_valence_band_top_eV": 2.87, "other_spins_edge_above_the_conduction_band_bottom_eV": 0.34, "top_and_bottom_have_opposite_spins": false}, "structure": {"cell": {"a": 5.075, "c": 10.419}, "sites": [["Ca", "4e", 0, 0, 0.3339], ["Mn", "2a", 0, 0, 0], ["F", "4f", 0.2961, 0.2961, 0], ["F", "8j", 0.3113, 0.3113, 0.3405]], "relaxed_in": "r²SCAN+U (U = 1.7 eV on Mn)", "starting_structure": "a calculated one from the Alexandria database"}, "ground_state": {"method": "r²SCAN+U", "program": "our DFT code", "energy_above_hull_meV_per_atom": 60, "magnetic_order": "ferromagnetic", "kind_of_order_is_decided_in_this_method": false}, "notes_on_the_results": {"notes": ["The rest of the states lies in shells that aren't named, such as most elements' outer s, or in no orbital, as between the atoms. At the conduction-band bottom it is so large that the named shells are a poor description. Most metals' empty p shells aren't projected on, so their neighbours' counts and shares take in part of that weight.", "The remaining notes are on the crystal's structure and ground state.", "The magnetic order is undecided, since the lowest states are too close to rank with confidence.", "The gap depends on the order: in r²SCAN+U and on the same k-points, another state, with opposed spins and no net moment, has a gap that is 0.24 eV wider."]}, "run_times": {"this_property": ["Our DFT code, r²SCAN+U single point with density of states, 2 runs (18 atoms, 75 k-points, 726-point k-mesh for the density of states, spin-polarised): 27 to 41 s each on 16 vCPUs (AMD EPYC).", "Of these, the runs added for the analysis of the shells (methods run: r²SCAN+U) used 7.2 vCPU-minutes.", "Of these, the runs added for the analysis of the band edges (methods run: r²SCAN+U) used 11 vCPU-minutes.", "A calculation may also rest on runs that weren't added for it."]}}